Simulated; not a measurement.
{"formula": "Zr3Zn2", "space_group": "P4/mmm", "property": "relaxed structure and formation energy", "method": {"name": "r²SCAN", "program": "dft", "known_error": "On alloys and other crystals with few anions or none in our tests, it missed measured formation enthalpies by 0.05 eV per atom and volumes by 1.5% on average. Its competing phases and elements may have used any of our builds. Put on one zero, their energies agreed within 0.13 meV per atom in nine of ten, but about one magnetic run in fifty ended in another state."}, "notes": ["A learned potential took the relaxation's first steps, and DFT finished it. No distortion of lower symmetry was looked for, except any that an order of spins or orbitals brings, so the crystal may be unstable against one.", "The hull is built from a list of measured and predicted phases of these elements, in the same method. Most of those were relaxed by a learned potential and then loosely by DFT, which in a few left the potential's cell as it was.", "In our tests the cohesive energies of 22 transition metals missed by 0.4 eV per atom on average, and a compound carries its elements' errors in proportion.", "The states at the Fermi level are averaged over about 0.1 eV.", "A label such as Zr1 counts that element's sites, in the structure's order.", "The formation energy is relative to ω-Zr (lower in r²SCAN than its usual form) and hcp Zn."], "structure": {"cell": {"a": 3.304, "c": 17.812}, "sites": [["Zr", "1a", 0, 0, 0], ["Zr", "1d", 0.5, 0.5, 0.5], ["Zr", "2g", 0, 0, 0.1888], ["Zr", "2g", 0, 0, 0.3798], ["Zn", "2h", 0.5, 0.5, 0.0941], ["Zn", "2h", 0.5, 0.5, 0.2833]], "relaxed_in": "r²SCAN", "before_relaxation": {"source": "a calculated one from the Alexandria database", "space_group": "P4/mmm", "cell": {"a": 3.333, "c": 17.716}, "sites": [["Zr", "1a", 0, 0, 0], ["Zr", "1d", 0.5, 0.5, 0.5], ["Zr", "2g", 0, 0, 0.1897], ["Zr", "2g", 0, 0, 0.3817], ["Zn", "2h", 0.5, 0.5, 0.0945], ["Zn", "2h", 0.5, 0.5, 0.2851]]}}, "values": {"formation_energy_eV_per_atom": -0.244, "energy_above_hull_meV_per_atom": 14, "cohesive_energy_eV_per_atom": 4.25, "band_gap_eV": 0.0, "states_at_fermi_level_per_eV_per_atom": 0.55, "unenhanced_sommerfeld_coefficient_mJ_per_K2_per_mol_of_atoms": 1.3, "density_g_per_cm3": 6.91, "volume_Å3_per_atom": 19.44, "magnetic_order": "none", "dimensions_of_bonding": 3, "is_polar": false, "nearest_neighbours_Å": {"Zr–Zn": 2.88, "Zr–Zr": 3.17}, "neighbours": {"Zr1": "8 Zn at 2.88 Å and 6 Zr (4 at 3.30 and 2 at 3.36 Å)", "Zr2": "12 Zr (8 at 3.17 and 4 at 3.30 Å) [cuboctahedron]", "Zr3": "8 Zn at 2.88 Å and 6 Zr (4 at 3.30, 1 at 3.36 and 1 at 3.40 Å)", "Zr4": "4 Zn at 2.90 Å and 9 Zr (4 at 3.17, 4 at 3.30 and 1 at 3.40 Å)", "Zn1": "8 Zr at 2.88 Å and 6 Zn (4 at 3.30, 1 at 3.35 and 1 at 3.37 Å)", "Zn2": "8 Zr (4 at 2.88 and 4 at 2.90 Å) and 5 Zn (4 at 3.30 and 1 at 3.37 Å)"}, "lowest_mixture_of_other_formulas": [{"formula": "ZrZn", "space_group": "Pm-3m", "share_of_atoms": 0.8, "formation_energy_eV_per_atom": -0.322, "structure_is_from": "the Materials Project"}, {"formula": "Zr", "share_of_atoms": 0.2}], "energy_above_that_mixture_meV_per_atom": 14}, "measured": ["Measured on Zr3Zn2 (P42/mnm): density 6.62 g/cm³ (single crystal, X-ray density).", "Measured on Zr3Zn2 (P42/mnm): density 6.6 g/cm³ (single crystal)."], "notes_on_the_results": {"notes": ["Learned potentials relaxed some other structures of this formula and put them higher, and DFT didn't calculate them, so one may still be lower. The nearest is in space group P4_2/mnm, and is estimated to lie about 25 meV per atom higher.", "The relaxed crystal is itself among the listed phases, one from Alexandria.", "No lower state came from starting with parallel or opposed spins."]}, "run_times": {"relaxation_and_ground_state": ["The learned potential PET-MAD, first guess at the structure, which DFT may not use (10 atoms): 12 s on 4 vCPUs (Intel Xeon).", "r²SCAN single point, 11 runs: from 10 s (10 atoms, 162 k-points, light settings) to 41 s (20 atoms, 81 k-points, spin-polarised, light settings) on 4 vCPUs (AMD EPYC), summing to 3.5 min.", "r²SCAN single point, 2 runs (20 atoms, spin-polarised, light settings): 18 s (128 k-points) and 18 s (98 k-points) on 16 vCPUs (AMD EPYC).", "r²SCAN relaxation (10 atoms, 196 k-points, 6 steps): 32 s on 4 vCPUs (AMD EPYC).", "r²SCAN single point with band energies (10 atoms, 288 k-points, bands at 141 k-points): 9 s on 16 vCPUs (AMD EPYC).", "Together these used 29 vCPU-minutes."]}}